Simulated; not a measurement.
{"formula": "Nd4S3Br6", "space_group": "C2/c", "property": "electronic permittivity and Born charges", "method": {"name": "HSE06 perturbation theory, with the ions held, on the structure from r²SCAN+rVV10", "program": "our DFT code", "known_error": "In our tests of HSE06 on 19 crystals without moments, the electronic permittivity was typically 2% from the measured one, and at worst 35% too low, but no tested crystal had 4f in the core."}, "notes": ["The indices and the reflectance, at normal incidence, hold well below the gap and above the vibrations, and the polarisability is by Clausius and Mossotti's relation. A single permittivity is a mean over directions, and the single index and the reflectance follow from the mean electronic permittivity. The principal indices are listed lowest first, and the birefringence is their spread.", "Tensors have x along a and y in the plane of a and b, and a Born tensor is that of the atom at its site's listed position, with a row for each direction of the field. An element's sites are numbered in the structure's order.", "The structure's stability wasn't tested in HSE06.", "The remaining notes are on the crystal's structure and ground state.", "Nd is calculated as trivalent, with its 4f electrons held in the core, so their moment and levels are left out. Its PAW file is pslibrary's, regenerated with an added f projector that was set by agreement with VASP.", "The gap in r²SCAN+rVV10 is usually too narrow, but the 4f levels that are left out, above all Pr's and Tb's, can really lie inside a wide gap, and make the real one narrower still."], "caution": "Some of these results are doubtful; see the notes after them.", "structure": {"cell": {"a": 29.376, "b": 6.849, "c": 7.172, "beta": 94.68}, "sites": [["Nd", "8f", 0.057, 0.1917, 0.4836], ["Nd", "8f", 0.1714, 0.1939, 0.0946], ["S", "4e", 0, 0.9452, 0.25], ["S", "8f", 0.1166, 0.0545, 0.7901], ["Br", "8f", 0.0517, 0.3908, 0.1081], ["Br", "8f", 0.156, 0.4045, 0.4469], ["Br", "8f", 0.2355, 0.0855, 0.8118]], "relaxed_in": "r²SCAN+rVV10", "starting_structure": "a measured one from the Crystallography Open Database"}, "values": {"electronic_permittivity": 4.81, "refractive_index": 2.19, "principal_refractive_indices": [2.144, 2.201, 2.237], "birefringence": 0.093, "reflectance_below_the_gap": 0.14, "electronic_polarisability_Å3_per_formula_unit": 48.0, "electronic_permittivity_tensor": [[4.84, 0, -0.01], [0, 4.6, 0], [-0.01, 0, 5.0]], "born_charges_e": [{"site": "Nd1", "mean": 3.87, "tensor": [[3.74, 0.03, -0.07], [0.12, 3.6, -0.34], [-0.08, 0.04, 4.26]]}, {"site": "Nd2", "mean": 4.11, "tensor": [[4.08, 0.3, 0.05], [0.25, 3.92, 0.17], [0.04, -0.25, 4.32]]}, {"site": "S1", "mean": -2.39, "tensor": [[-2.51, 0, 0.39], [0, -1.75, 0], [0.33, 0, -2.92]]}, {"site": "S2", "mean": -2.42, "tensor": [[-2.39, 0.01, -0.3], [-0.04, -1.82, -0.21], [-0.28, -0.19, -3.05]]}, {"site": "Br1", "mean": -1.47, "tensor": [[-1.15, -0.11, -0.01], [-0.12, -1.84, 0.53], [-0.01, 0.66, -1.42]]}, {"site": "Br2", "mean": -1.44, "tensor": [[-1.05, -0.25, 0.15], [-0.2, -1.86, -0.67], [0.22, -0.75, -1.41]]}, {"site": "Br3", "mean": -1.44, "tensor": [[-1.98, -0.57, -0.02], [-0.57, -1.11, -0.53], [-0.06, -0.58, -1.24]]}]}, "ground_state": {"method": "r²SCAN+rVV10", "program": "our DFT code", "energy_above_hull_meV_per_atom": 1, "magnetic_order_without_4f_moments": "none"}, "notes_on_the_results": {"notes": ["The field's k-mesh was a little too coarse. So HSE06's response is corrected by two thirds of the change that r²SCAN shows from that mesh to a converged one, since HSE06's electronic permittivity changed by about that share in our tests. Uncorrected, the mean electronic permittivity is 4.74."]}, "run_times": {"this_property": ["Our DFT code, HSE06 single point (26 atoms, 6 k-points): 2.2 min on 16 vCPUs (Intel Xeon).", "Our DFT code, HSE06 DFPT permittivity and Born charges with their ground state (26 atoms, 6 k-points): 11 min on 32 vCPUs (Intel Xeon).", "Our DFT code, r²SCAN DFPT permittivity and Born charges with their ground state, 2 runs (26 atoms): 88 s (6 k-points) and 7.2 min (20 k-points, 96-point k-mesh for the field's response in a reduced basis) on 16 vCPUs.", "Together these used 8.8 vCPU-hours."]}}